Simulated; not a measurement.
{"defect": "Si in place of Hf", "place": "5.4 Å into the amorphous HfO₂ from interface 1, amorphous InGaZn₄O₇ under amorphous HfO₂", "stack": "amorphous HfO₂ on amorphous InGaZn₄O₇", "series": ["Si on the Hf site of amorphous HfO₂ in a stack of amorphous HfO₂ on amorphous InGaZn₄O₇, by its depth at interface 1, amorphous InGaZn₄O₇ under amorphous HfO₂"], "model": "The clean cell has 263 atoms and is 11.0 × 11.0 Å in the plane. It repeats 14 Å of amorphous InGaZn₄O₇ and 12 Å of amorphous HfO₂, with no vacuum. The periodic stack has 14 Å of amorphous InGaZn₄O₇ and 12 Å of amorphous HfO₂, with two abrupt interfaces and no hydrogen. Both glasses were melted and quenched together, with walls to keep their cations from mixing, on the learned potential NEP89, and then annealed on the learned potential PET-MAD, while a restraint kept the layers from polarising along the normal. This one was chosen from 10 that r²SCAN relaxed, by their energies, gaps, built-in fields and odd coordinations. r²SCAN aged it by keeping whichever of 560 local disturbances lowered it, and relaxed its atoms and its period at a fixed area. It is one model of many possible local structures.", "method": "Plane-wave PAW DFT in our DFT code, with waves that fade out about a cutoff of 510 eV and end at 561, the one k-point (¼, ¼, ¼) and 0.01 eV of Gaussian smearing. The meta-GGA r²SCAN and the screened hybrid HSE06 each relaxed all the atoms, at a fixed lattice. The learned potential PET-MAD, which knows no charge, relaxed 94 starts near this site and proposed 29 forms. Rough neutral single points, and then the relaxed states' orbitals, suggested which charges could be stable with the Fermi level between about -0.1 and 4.1 eV on HSE06's scale below. No charge past ±4 was tried, nor past ±2 in a cell that differs from the clean one only by an O atom or an added H. r²SCAN relaxed the likeliest forms, and some that were built by rule, with the charge 0 or −1. In each charge that it held, it also relaxed any new form among the lowest two that another learned potential found from those forms and 32 or more distortions. That search had two rounds, whose starts and forms are counted together, repeats included. The second had more and other distortions, and handed up to twice as many forms to r²SCAN. HSE06 relaxed the lowest of them and further starts, with the charge 0 or −1. Each charge's lowest state was then solved again, in every functional, with a free spin and a search for lower electronic states. A charge counts only if it stays at the defect. Its periodic images are removed by this study's own solution of Komsa and Pasquarello's model, with a Gaussian charge and a fitted dipole between layers of calculated permittivity, lined up at the far atoms. As a check, HSE06 relaxed each state again in a cell of twice the area, without that search. A layer's band edges are calculated apart, in the same functional on a k-mesh, and lined up by the potential at its inner atoms. They are the bulk material's, and lack a thin layer's confinement, though a monolayer's are those of the lone sheet. A crystal's have r²SCAN's shift from spin–orbit coupling, which nothing else has, and a glass's lie in the tails of its bands. No energy has vibrations or temperature.", "known_errors": "Against 10 measured levels of dangling bonds at Si and SiC under SiO₂, HSE06 was 0.58 eV off on average (28% of the gap). That failed our check, as it did no better between like cases than predicting no change. On Si its +1/0 levels were on average 0.31 eV too low (28%), and its 0/−1 levels 0.13 eV too high (12%). On SiC those of a C adatom over a second-layer C, which may not be the measured centre, were 2.01 eV too high (62%). Against 46 measured levels of main-group defects in bulk crystals, placed in the middle of such stacks' channels, HSE06 gave a value for 43, and was 0.13 eV off on average (7% of the gap). That missed our marks, but beat predicting no change between like cases. Against 24 measured levels of transition metals placed likewise, HSE06 was 0.18 eV off on average (13% of the gap). That passed our check. Against 9 measured levels in insulators, which are less surely assigned, HSE06 gave a value for 7, and was 0.54 eV off on average (8% of the insulator's calculated gap), mostly too low. That missed our marks, but beat predicting no change between like cases. Against 36 measured valence offsets at insulators, HSE06 was 0.73 eV off on average (36% of their size), mostly too low. That missed our marks, but beat predicting no change between like cases. HSE06's isotropic hyperfine couplings were a median of 22% from 9 measured ones. That missed our marks, but beat predicting no change between like cases. A 4×4 k-mesh moved r²SCAN's formation energies of seven defects by up to 0.03 eV (about 1%) in a stack on Si that is 12 Å wide, and a Si vacancy's by 0.18 eV (about 5%) in one of 11 Å. The search for forms had one round unless the method says two, and it can miss a lower one, above all in a glass. After one round, a harder search put some charge over 0.1 eV lower in r²SCAN in 18 of 70 random defects, by 0.55 eV on average (19% of those formation energies) and up to 1.3. After two, a third round did so in 8 of 50 others, by 0.47 eV on average (23% of those formation energies) and up to 1.0. A state with fewer than two unpaired electrons had our DFT code's light search for lower electronic states, and its standard one lowered none of 180 such states. In 139 defects, VASP's r²SCAN levels on the same structures differed by 0.02 eV on average (0.8% of the first layer's HSE06 gap).", "notes": ["In HSE06's charge 0 the atoms that have moved or rebonded reach nearly or right across the cell, so that form may need its own periodic images. A cell of twice the area gave no check of it.", "None of the other charges that were tried gave HSE06 a deep level in that range. This cell can't show a shallow level.", "The defect may have further levels in its own layer's wider gap, since a charge whose orbital lies in the bands of amorphous InGaZn₄O₇ can't be kept on it here.", "In HSE06 the valence band of amorphous HfO₂ reaches into the gap of amorphous InGaZn₄O₇, to 0.14 eV, so a level or a Fermi level under that lies in that band."], "conventions": "Edges, levels and orbitals count from each functional's own valence edge of amorphous InGaZn₄O₇, where that layer comes nearest to the defect. A formation energy has the Fermi level there, and exchanges atoms with Si and hcp Hf. A solid element has its r²SCAN structure, a dense k-mesh, and no spin unless it's Cr, Mn, Fe, Co or Ni. A hybrid's energy for a metal is a doubtful zero, as the program often warned there of an unstable state, and its search lowered Co and Ni by 0.1 to 0.3 eV an atom. Atoms keep their numbers in the clean stack. The near atoms' places count from the defect's centre, with z across the layers. Each is at its periodic image nearest that, so a bond may cross the cell's edge. An IAO charge is an atom's charge in our DFT code's intrinsic atomic orbitals.", "the_site_in_the_clean_stack_in_HSE06": {"atoms": [{"atom": "Hf159", "bonds_angstrom": ["O 2.082", "O 2.122", "O 2.154", "O 2.162", "O 2.164", "O 2.252", "O 2.290"], "iao_charge": 1.54}]}, "band_edges_eV": {"HSE06": {"amorphous InGaZn₄O₇": {"valence": 0.0, "conduction": 2.47}, "amorphous HfO₂": {"valence": 0.14, "conduction": 5.69}}, "HISS": {"amorphous InGaZn₄O₇": {"valence": 0.0, "conduction": 3.4}, "amorphous HfO₂": {"valence": 0.17, "conduction": 6.52}}, "TASK": {"amorphous InGaZn₄O₇": {"valence": 0.0, "conduction": 2.25}, "amorphous HfO₂": {"valence": -0.03, "conduction": 5.29}}, "r²SCAN": {"amorphous InGaZn₄O₇": {"valence": 0.0, "conduction": 1.32}, "amorphous HfO₂": {"valence": 0.02, "conduction": 4.46}}}, "lowest held charges as the Fermi level rises through the gap of amorphous InGaZn₄O₇": {"HSE06": ["0"], "HISS": ["0"], "TASK": ["0"], "r²SCAN": ["0"]}, "charge_states": [{"charge": "0", "formation_energy_eV": {"HSE06": 2.99, "HISS": 2.94, "r²SCAN": 3.41}, "in_HSE06": {"net_spin_moment_mu_B": 0, "atoms": [{"atom": "Si264", "bonds_angstrom": {"O80": 1.611, "O251": 1.631, "O75": 1.639, "O82": 1.689}, "bond_angles_degrees": [96.5, 103.3, 107.1, 111.2, 114.4, 121.0], "iao_charge": 1.7}, {"atom": "O75", "bonds_angstrom": {"Si264": 1.639, "Hf163": 2.181, "Hf171": 2.279}, "bond_angles_degrees": [107.1, 124.3, 128.6], "iao_charge": -0.86, "iao_charge_in_the_clean_stack": -0.8}, {"atom": "Hf165", "bonds_angstrom": {"O227": 2.002, "O112": 2.038, "O119": 2.044, "O114": 2.07, "O96": 2.112, "O82": 2.182}, "iao_charge": 1.52, "iao_charge_in_the_clean_stack": 1.54}, {"atom": "Hf144", "bonds_angstrom": {"O200": 1.98, "O247": 1.999, "O69": 2.05, "O187": 2.061, "O212": 2.243, "O251": 2.273}, "iao_charge": 1.56, "iao_charge_in_the_clean_stack": 1.59}, {"atom": "O186", "bonds_angstrom": {"Hf152": 2.023, "Hf183": 2.045, "Hf155": 2.175}, "bond_angles_degrees": [103.8, 108.6, 114.7], "iao_charge": -0.76, "iao_charge_in_the_clean_stack": -0.8}, {"atom": "O206", "bonds_angstrom": {"Hf160": 1.982, "Hf177": 2.055}, "bond_angles_degrees": [118.3], "iao_charge": -0.86, "iao_charge_in_the_clean_stack": -0.89}, {"atom": "Hf149", "bonds_angstrom": {"O187": 1.97, "O219": 2.002, "O96": 2.024, "O135": 2.068, "O114": 2.131}, "iao_charge": 1.59, "iao_charge_in_the_clean_stack": 1.6}, {"atom": "O262", "bonds_angstrom": {"Hf170": 1.963, "Hf172": 1.991}, "bond_angles_degrees": [117.8], "iao_charge": -0.77, "iao_charge_in_the_clean_stack": -0.8}], "new_bonds_angstrom": {"O75–Si264": 1.64, "O80–Si264": 1.61, "O82–Hf176": 2.43, "O82–Si264": 1.69, "Hf144–O251": 2.27, "Hf171–O227": 2.2, "Hf179–O198": 2.61, "O251–Si264": 1.63}, "broken_bonds_angstrom": {"O75–Hf165": 3.21, "Hf144–O186": 3.26, "Hf144–O206": 3.25, "Hf149–O262": 2.87, "Hf150–O234": 3.18, "Hf160–O227": 3.34, "Hf161–O251": 3.6, "Hf172–O251": 3.31}, "largest_move_of_a_host_atom_angstrom": {"within 5 Å": 0.97, "beyond": 0.48}, "included_correction_for_periodic_images_eV": 0.0, "near_atoms_angstrom": {"Si264": [0.0, 0.0, 0.0], "O80": [0.34, -0.17, -1.57], "O251": [-1.53, 0.52, 0.22], "O75": [0.65, -1.16, 0.96], "O82": [0.75, 1.46, 0.4], "O247": [-0.85, 0.01, 2.68], "Hf181": [-1.35, 2.65, 0.63], "O196": [0.05, -2.91, -0.96], "O200": [-2.6, -1.78, 0.65], "Hf176": [2.13, 1.87, -1.56], "O239": [2.36, -1.87, -1.34], "Hf165": [2.34, 1.39, 1.9], "Hf144": [-2.69, -0.32, 1.98], "Hf150": [0.76, -1.87, -2.7], "Hf163": [1.66, -2.94, 0.22], "Hf171": [0.66, -1.28, 3.24], "O199": [0.44, 2.46, -2.55], "O96": [3.39, 1.4, 0.07], "O227": [2.61, -0.46, 2.61], "O212": [-2.46, 1.88, 2.32], "O119": [1.13, 1.55, 3.54], "Hf152": [-0.93, 1.69, 3.82], "O187": [-4.25, 0.26, 0.77], "Hf172": [-4.11, -1.32, -0.75], "O112": [2.39, 3.41, 2.16], "O69": [-3.21, -1.92, 3.16], "Hf170": [4.01, -1.53, -2.51], "O114": [4.29, 1.73, 2.52], "O262": [5.1, -0.57, -1.2], "Hf177": [4.03, -1.99, 3.13], "O219": [-4.79, 2.53, -0.87], "O186": [-2.3, 0.81, 5.02], "Hf149": [5.32, 1.61, 0.66], "O135": [-5.11, 3.36, 1.59], "O206": [5.43, -0.53, 3.49], "Hf155": [-1.25, -0.32, 6.55], "Hf160": [4.88, 1.07, 4.51], "Hf183": [-3.47, 2.1, 6.08]}}, "higher_forms_without_the_electronic_search": {"r²SCAN": [{"eV_higher": 0.05, "net_spin_moment_mu_B": 0, "new_bonds_angstrom": {"O75–Si264": 1.65, "O80–Si264": 1.63, "O82–Hf176": 2.49, "O82–Si264": 1.7, "Hf171–O227": 2.31, "O251–Si264": 1.62}, "broken_bonds_angstrom": {"Ga3–O67": 2.72, "Zn54–O206": 2.69, "O75–Hf165": 3.08, "Hf144–O186": 2.84, "Hf150–O234": 3.13, "Hf160–O227": 3.2, "Hf161–O251": 3.44, "Hf172–O251": 3.12}}, {"eV_higher": 0.36, "net_spin_moment_mu_B": 0, "new_bonds_angstrom": {"O75–Si264": 1.69, "O80–Si264": 1.67, "O82–Hf176": 2.26, "Hf150–O243": 2.81, "Hf171–O227": 2.4, "O196–Si264": 1.71, "O251–Si264": 1.62}, "broken_bonds_angstrom": {"Ga3–O67": 2.64, "Zn54–O206": 2.71, "Hf160–O227": 2.98, "Hf161–O251": 3.47, "Hf172–O251": 3.0}}, {"eV_higher": 0.39, "net_spin_moment_mu_B": 0, "new_bonds_angstrom": {"O75–Si264": 1.73, "O80–Si264": 1.68, "O82–Hf176": 2.45, "O82–Si264": 1.97, "Hf171–O227": 2.6, "O196–Si264": 1.86, "O251–Si264": 1.64}, "broken_bonds_angstrom": {"Zn54–O206": 2.64, "O94–Hf178": 3.08, "Hf161–O251": 3.42, "Hf172–O251": 2.91}}, {"eV_higher": 0.42, "net_spin_moment_mu_B": 0, "new_bonds_angstrom": {"O75–Si264": 1.66, "O80–Si264": 1.65, "O82–Hf176": 2.25, "Hf144–O251": 2.36, "Hf171–O227": 2.24, "Hf179–O198": 2.77, "O196–Si264": 1.71, "O251–Si264": 1.64}, "broken_bonds_angstrom": {"Ga3–O67": 2.73, "Hf144–O186": 3.18, "Hf144–O206": 3.09, "Hf149–O262": 2.86, "Hf160–O227": 3.17, "Hf161–O251": 3.68, "Hf172–O251": 3.22}}, {"eV_higher": 0.97, "net_spin_moment_mu_B": 0, "new_bonds_angstrom": {"Zn24–O78": 2.17, "O75–Si264": 1.87, "O80–Hf167": 2.15, "O82–Si264": 1.81, "Hf150–O243": 2.43, "O196–Si264": 1.74, "O247–Si264": 1.77, "O251–Si264": 1.7}, "broken_bonds_angstrom": {"Zn24–O68": 2.76, "Zn29–O243": 2.5, "Zn36–O243": 2.42, "Zn54–O206": 2.49, "Hf150–O196": 3.35, "Hf161–O251": 3.32}}]}}], "to_add_to_HSE06's_formation_energies_eV": {"with Hf from amorphous HfO₂ that is in equilibrium with the element O": -10.39}, "charges_tried_and_not_held": {"HSE06": {"−1": "an electron lay in the stack's own empty states, wholly or in part"}, "r²SCAN": {"−1": "an electron lay in the stack's own empty states, wholly or in part"}}, "agreement_of_the_functionals": {"formation_energies_of_one_sign": "1 of 1"}, "run_times": ["r²SCAN relaxation in our DFT code (263 atoms): 108 s on 16 vCPUs (AMD EPYC).", "search of the defect's forms with the learned potential PET-MAD, 2 runs (263 atoms): 247 to 771 s each on 16 vCPUs (AMD EPYC, Intel Xeon).", "r²SCAN single point with a search for lower states in our DFT code (263 atoms): 173 s on 32 vCPUs (AMD EPYC).", "r²SCAN rough single points on the proposed forms in our DFT code, 8 runs (263 atoms): 164 to 623 s each on 16 vCPUs (AMD EPYC, AMD EPYC 9755, Intel Xeon).", "r²SCAN relaxation in our DFT code, 12 runs (263 atoms): 16 to 33 s each on one H100.", "relaxations with a learned potential, and not DFT, 2 runs (263 atoms): 5 to 12 s each on one shared H100.", "r²SCAN single point with a search for lower states in our DFT code, 2 runs (263 atoms): 19 to 20 s each on one H100.", "HSE06 relaxation in our DFT code, 2 runs (263 to 526 atoms): 42 to 44 s each on one H200.", "HSE06 single point with a search for lower states in our DFT code (263 atoms): 1,211 s on 32 vCPUs (AMD EPYC).", "HSE06 relaxation in our DFT code, 4 runs (263 to 526 atoms): 24 to 79 s each on one H100.", "HSE06 single point with a search for lower states in our DFT code (263 atoms): 65 s on one H100.", "HISS single point with a search for lower states in our DFT code (263 atoms): 83 s on one H100.", "HISS single point with a search for lower states in our DFT code (263 atoms): 1,617 s on 32 vCPUs (AMD EPYC).", "TASK single point with a search for lower states in our DFT code (263 atoms): 23 s on one H100.", "TASK single point with a search for lower states in our DFT code (263 atoms): 174 s on 32 vCPUs (AMD EPYC)."]}